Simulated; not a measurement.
{"formula": "Ge4TeSe3", "space_group": "R3m", "property": "a calculation that gave no result", "of": {"calculation": "a search for hops in a learned potential", "settings": {"ion": "Se", "by": "interstitial"}}, "method": {"name": "a search for hops in a learned potential, for the crystal as relaxed in r²SCAN+rVV10", "program": "UPET 0.3.1, and the DFT code"}, "notes": ["The remaining notes are on the crystal's structure and ground state.", "The ground state's two gaps alone don't show whether spin–orbit coupling has inverted the bands.", "With spin–orbit coupling a gap in r²SCAN+rVV10 is usually too narrow, unless the bands are inverted, so it needn't be nearer the real one than the gap without."], "caution": "The crystal's structure or ground state is in some doubt; see the notes after the results.", "structure": {"cell": {"a": 7.955, "c": 10.702}, "sites": [["Ge", "3a", 0, 0, 0], ["Ge", "9b", 0.1599, 0.8401, 0.3338], ["Te", "3a", 0, 0, 0.5296], ["Se", "9b", 0.1672, 0.8328, 0.8763]], "relaxed_in": "r²SCAN+rVV10", "starting_structure": "an ordered model of a disordered alloy, made by putting other elements into a structure from the Materials Project or the Crystallography Open Database and relaxing it with the learned potential PET-OMat"}, "ground_state": {"method": "r²SCAN+rVV10", "program": "dft", "energy_above_hull_meV_per_atom": 65, "magnetic_order": "none"}, "notes_on_the_results": {"notes": ["No barrier is given for interstitial Se, since the search in the learned potential failed to reach the saddle of a hop that may decide the barrier, and a second search, in PET-OMat, gave no sound path either. So DFT had no sound path to calculate. The search ran in the learned potential PET-MAD, in a supercell of 64 atoms that repeats every 11.6 Å, with the crystal's lattice held. The interstitial and its saddles were then relaxed again in a cell of 256 atoms (19.7 Å), whose energies are given. The potential has no notion of charge. The interstitial can rest in several forms. Form A is a pair of Se atoms 2.92 Å apart that share one Se site. Form B, which is 0.09 eV lower, is at (0.56, 0.12, 0.39), with 3 Ge at 2.45 to 2.83 Å and 1 Se at 2.35 Å (1 atom of Ge has moved 1.3 Å). Form C, which is 0.13 eV higher, is spread out, with 3 Se atoms off their sites in place of 2, whose sites span 3.97 Å (1 atom of Ge has moved 1.1 Å). Form D, which is 0.23 eV higher, is a pair of Se atoms 2.29 Å apart that share one Se site. Energies are counted from the interstitial's lowest form. The interstitial's lowest hops are one from form B to form C, in which 3 atoms move together, by 1.36, 1.00 and 0.90 Å, with its saddle at 0.23 eV; one from form A to form C, in which 4 atoms move together, by 2.03, 1.36, 0.90 and 0.84 Å, at 0.40 eV in the smaller cell; one from form C to form C, in which the interstitial only turns in place, 3 atoms moving by 0.90, 0.90 and 0.80 Å, at 0.41 eV; one from form D to form D, in which 3 atoms move together, by 2.04, 1.08 and 1.08 Å, at 0.48 eV (0.25 in the smaller cell); one from form A to form D, in which 3 atoms move together, by 2.10, 1.28 and 0.84 Å, at 0.52 eV. A saddle that is given only for the smaller cell couldn't be followed into the larger. Of 16 candidate hops, 6 were followed to a saddle. As the potential relaxes them, without DFT, the hops that it followed to a saddle cross the crystal in the ab plane at 0.52 eV, which is at best an upper limit. That figure doesn't count as a value. Halfway along, and roughly relaxed by the potential in the smaller cell, 3 hops whose saddles weren't reached lie at 0.27 eV, 0.28 eV and 0.32 eV. The search broke down there, so that is no result. 2 of their bands had their highest images at 9.19 eV and 2.37 eV when given up, which is no result either. Every barrier, place, length and energy here, but the perfect crystal's, comes from structures that the learned potential relaxed and DFT didn't. Fixed settings of the search for hops, unless a run says otherwise: BFGS relaxes the defect's forms to 0.015 eV/Å or for 150 steps, whichever comes first. A band starts with 5 to 9 images between its ends, and has springs of 1 eV/Å² and the improved tangent. FIRE moves it to 0.3 eV/Å or for 25 steps, and then, with its top image climbing and looser limits for the others, to 0.04 eV/Å or for 80 steps. A band that passes a resting place is split there. A top image that hasn't settled is then moved on its own, by BFGS. A hop is given up if its ends relax to other places, if over 0.12 eV/Å is left on its top image, or if an atom jumps over 2.2 Å between images. In a larger cell BFGS relaxes each form and saddle to 0.01 eV/Å or for 110 steps, with a saddle kept from moving along its band. Any band still running 120 minutes into the search is stopped, and so is any relaxation at 180 minutes. Within one search, any second potential only recalculates the energies, with no atom moved, and its figures aren't given here.", "In hindsight, the atoms don't move in step in the hop whose moves are 2.03, 1.36, 0.90 and 0.84 Å, though they're said to move together. At the top of its path, at least one of them has under a third of the fastest one's pace, for the length of its move.", "The remaining notes are on the crystal's structure and ground state.", "In r²SCAN+rVV10, a gap as narrow as this crystal's is often half the real one, or less."]}, "run_times": {"this_calculation": ["The learned potential PET-MAD, relaxations and nudged elastic bands for an interstitial's hops (65 atoms, at least 6 paths, minima and saddles relaxed again with 257 atoms): 26 min on 16 vCPUs (AMD EPYC).", "The learned potential PET-OMat, relaxations and nudged elastic bands for an interstitial's hops (65 atoms, at least 4 paths, minima and saddles relaxed again with 257 atoms): 10 min on 16 vCPUs (AMD EPYC).", "Together these used 9.6 vCPU-hours."]}}